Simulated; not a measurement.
{"formula": "ZrSiO4", "space_group": "I4_1/amd", "property": "quasiparticle band gap", "method": {"name": "G₀W₀ from r²SCAN, without phonons or spin–orbit coupling, but for the values that name the coupling", "program": "dft", "known_error": "In our tests on 47 oxides of early transition metals, G₀W₀ from r²SCAN was nearly always too wide: by 0.3 eV on average against ten band gaps, and by 1.2 against 37 edges of absorption. With Ti, V or Cr that is probably partly because our basis is incomplete."}, "notes": ["For the gap with spin–orbit coupling, each band edge is moved as the coupling moves it in r²SCAN.", "Excitons absorb light below this gap: by some tens of meV in a covalent semiconductor, by up to several tenths of an eV in an oxide, and by 1 to 4 eV where molecular ions or separate groups, such as NO₂⁻ or VO₄³⁻, hold them.", "The DFT code gives the quasiparticle levels, and our own scripts extrapolate them in plane waves and k-points and interpolate them onto a denser mesh of k-points.", "Coordinates of k are in the reciprocal axes of the conventional cell."], "values": {"band_gap_eV": 7.3, "gap_type": "indirect", "valence_top_at": "Γ", "conduction_bottom_at": "near k = (0.46, 0.39, 0.49)", "least_direct_gap_eV": 7.59, "least_direct_gap_at": "Γ", "numerical_error_eV": 0.08, "quasiparticle_weight_at_valence_top": 0.78, "quasiparticle_weight_at_conduction_bottom": 0.81, "gap_between_the_same_states_in_r²SCAN_eV": 5.24, "gap_between_the_same_states_with_bare_exchange_eV": 16.5, "band_gap_with_spin_orbit_eV": 7.3, "least_direct_gap_with_spin_orbit_eV": 7.59}, "measured": ["The measured band gap is about 7.1 eV, at 10 or 300 K, by synchrotron-excited luminescence spectroscopy, on natural single crystals, taken here to be of the form with space group I4_1/amd (Shchapova et al., Geology of Ore Deposits, 2010).", "A measured gap includes the effects of vibrations and of spin–orbit coupling, which usually narrow it, and an optical one is lower again by the exciton's binding. Where the gap is indirect, a value that isn't said to be direct or indirect may be the lowest direct gap.", "Measured: band gap 6.5 eV (body-centred tetragonal, approximate experimental value).", "Measured: band gap 6.5 eV (body-centred tetragonal, approximate)."], "structure": {"origin_choice": 2, "cell": {"a": 6.624, "c": 5.988}, "sites": [["Zr", "4a", 0, 0.75, 0.125], ["Si", "4b", 0, 0.25, 0.375], ["O", "16h", 0, 0.066, 0.1959]], "relaxed_in": "r²SCAN", "starting_structure": "a measured one from the Crystallography Open Database"}, "ground_state": {"method": "r²SCAN", "program": "dft", "energy_above_hull_meV_per_atom": 0, "band_gap_eV": 5.24, "magnetic_order": "none"}, "notes_on_the_results": {"notes": ["On 64 k-points, with the screening and the empty bands cut off at 100 eV, G₀W₀'s gap is an unconverged 6.92 eV. Extrapolating the mesh, from 32 and 64 points, changes that by 0.00 eV. Extrapolating the basis, by runs with harder PAW files and cutoffs of up to 260 eV on a coarser mesh, and by a remainder that is fitted to higher cutoffs in small cells, changes it by +0.38 eV. An edge lies between the mesh's points, where the correction is interpolated. The numerical error is about ±0.08 eV, mostly from the basis.", "Spin–orbit coupling changes r²SCAN's gap by under 0.02 eV."]}, "run_times": {"this_property": ["G₀W₀@r²SCAN quasiparticle energies with their ground state, 6 runs (12 atoms): from 14 s (4 k-points, 338 bands, 100 eV screening cutoff) to 4.3 min (4×4×4 k-mesh, 338 bands, 100 eV screening cutoff) on 4 vCPUs (Intel Xeon), summing to 11 min.", "r²SCAN+SOC single point with band energies (12 atoms, 4×4×4 k-mesh, with a search for the band edges): 72 s on 16 vCPUs (Intel Xeon).", "r²SCAN single point with band energies (12 atoms, 4×4×4 k-mesh, bands at 3 k-points): 2 s on 4 vCPUs (Intel Xeon).", "Together these used 65 vCPU-minutes."]}}